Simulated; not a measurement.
{"formula": "Ta2Ni21B6", "space_group": "Fm-3m", "property": "orbital make-up of the electronic states", "method": {"name": "r²SCAN, with Löwdin's projections of the states", "program": "our DFT code", "known_error": "In our tests on 61 crystals, our DFT code and VASP agreed within 0.05 eV on a centre and 1 point on a share nine times in ten, but another choice of orbitals often changes a share by 10 to 60% of itself, and typically moves a centre by 0.1 eV, or by 0.3 for an early metal's d and 0.7 for a metal's p."}, "notes": ["Our DFT code projects the states on free atoms' orbitals, made orthogonal by Löwdin's method, and our own script averages over energy, so counts and shares are approximate.", "A shell's centre is the mean energy of the middle 80% of its filled states, over all its element's atoms, and its marks are the means around their 10% and 90% points. Its count includes its share of the bonds, so a formally empty shell has one too.", "Energies are from the Fermi level, and states are counted down to −12 eV, or −17 for Ta 5d and B 2p. A shell may have gaps between its marks, so its centre is a mean and needn't be a level. Weight in a distant band can pull a mark far out, and the centre too.", "Densities of states are of both spins, and are converged to about 5%, except beside narrow peaks and in dips. Those at the Fermi level are averaged over about 0.1 eV, so beside a steep edge they take in its tail.", "The rest of the states lies in shells that aren't named, such as most elements' outer s, or in no orbital, as between the atoms. Most metals' empty p shells aren't projected on, so their neighbours' counts and shares take in part of that weight.", "These states are calculated without spin–orbit coupling, which would split Ta 5d."], "structure": {"cell": {"a": 10.424}, "sites": [["Ta", "8c", 0.25, 0.25, 0.25], ["Ni", "4a", 0, 0, 0], ["Ni", "32f", 0.3841, 0.3841, 0.3841], ["Ni", "48h", 0, 0.1703, 0.1703], ["B", "24e", 0.2679, 0, 0]], "relaxed_in": "r²SCAN", "starting_structure": "a calculated one from the Materials Project"}, "values": {"filled_shells": {"Ta 5d": {"electrons_per_atom": 4.0, "centre_eV": -3.46, "lower_mark_eV": -5.6, "upper_mark_eV": -1.2}, "Ni 3d": {"electrons_per_atom": 8.8, "centre_eV": -2.31, "lower_mark_eV": -4.4, "upper_mark_eV": -0.6}, "B 2p": {"electrons_per_atom": 2.8, "centre_eV": -4.89, "lower_mark_eV": -6.9, "upper_mark_eV": -2.3}}, "states_at_the_fermi_level_per_eV_per_atom": 0.64, "mean_states_per_eV_per_atom_in_ranges_from_the_fermi_level": {"−1.5 to 0 eV": 1.5, "−0.3 to 0 eV": 0.76, "0 to 0.3 eV": 0.55, "0 to 1.5 eV": 0.46}, "shares_at_the_fermi_level_percent": {"Ni 3d": 75, "B 2p": 8, "Ta 5d": 7, "the rest": 10}, "states_at_the_fermi_level_per_eV_per_atom_of_its_element": {"Ta 5d": 0.63, "Ni 3d": 0.66, "B 2p": 0.25}}, "ground_state": {"method": "r²SCAN", "program": "our DFT code", "energy_above_hull_meV_per_atom": 0, "magnetic_order": "none"}, "notes_on_the_results": {"notes": ["Within 1.5 eV of the Fermi level the density of states, per eV and atom and averaged over about 0.1 eV, is highest (2.36) at −1.30 eV. Within 1.5 eV of the Fermi level it is lowest (0.19) at +0.60 eV."]}, "run_times": {"this_property": ["Our DFT code, r²SCAN single point with density of states (29 atoms, 6×6×6 k-mesh, 11×11×11 k-mesh for the density of states): 40 s on 16 vCPUs (AMD EPYC)."]}}